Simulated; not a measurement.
{"material": "amorphous Y₀.₇P₀.₃O₁.₈ on GaN", "family": "amorphous insulators on GaN and silicon carbide", "design": {"channel": "GaN", "host": "Y", "guest": "P", "share": 0.3, "nitrogen": 0}, "what": "one periodic stack of amorphous Y₀.₇P₀.₃O₁.₈ and GaN(0001), with two interfaces", "formula": "Ga120Y28H18N120O81P12", "method": "Quenched from the melt with the learned potential PET-MAD, and partly relaxed in r²SCAN with the channel's inner planes held. The barriers use this stack's line-up, HSE06 edges for the channel, and dielectric-dependent PBE0 edges for the vibrating glass. The channel is two mirrored halves, whose backs are capped with hydrogen and face each other across a gap.", "check_against_measurements": {"summary": "Barriers for holes were compared with 18 photoemission values from three groups, mostly of simple oxides on GaN. A change of insulator within one group's values was 0.63 eV off, against 1.03 eV for predicting no change, but among the metal oxides alone it was hardly better than predicting no change. Barriers for electrons failed the same check (1.6 eV off, no better than no change), and oxynitrides, the interface's own dipole and the other properties are unchecked.", "properties": {"barrier for holes": {"bar": "missed, with an error in a change of 0.63 eV, where 0.5 was allowed and predicting no change gives 1.03", "least_change_taken_as_resolved": "0.65 eV"}}, "failed": {"barrier for electrons": "an error in a change of 1.63 eV, against a bar of 0.50 and 1.60 for predicting no change"}}, "known_limit": "Against 12 measured cases on GaN and SiC, ten of this method's conduction edges were within about 0.8 eV, as often high as low. MgO's was about 3 eV too low, and that of an oxide of Al and Ti 1.5 eV too high. So a change in the barrier for electrons between insulators was no better than predicting none.", "caveats": ["By our own rule, a cell is partly crystallised if its cations' strongest Bragg peak is over half a perfect crystal's. Glassy ones have 0.15 to 0.4 of it, and some lie between.", "The hybrid's gaps of these glasses can miss those of real films by about 2 eV either way. Silica's is 9.9 eV against a measured 8.9 (Afanas'ev and Stesmans, 2000), and MgO's barriers on GaN are 2.3 eV for holes and 0.1 for electrons, against a measured 1.2 and 2.8 (Supardan and colleagues, 2019)."], "quench_ps": 13.8, "partly_crystallised": false, "strongest_bragg_peak_of_the_cations": 0.204, "barriers_ev": {"electrons": 1.83, "holes": 2.074}, "r2scan_gap_at_one_k_point_ev": 2.272, "largest_force_left_ev_angstrom": 0.187, "structure_from_learned_potential": {"lattice_angstrom": [[9.567, 5.524, 0.0], [-9.567, 5.524, 0.0], [0.0, 0.0, 46.382]], "sites_fractional": [["Ga", 0.0056, 0.5041, 0.6032], ["Ga", 0.1789, 0.8407, 0.6059], ["Ga", 0.9893, 0.9982, 0.6058], ["Ga", 0.1708, 0.3344, 0.606], ["Ga", 0.3332, 0.6657, 0.6079], ["Ga", 0.3393, 0.1647, 0.6053], ["Ga", 0.4985, 0.5, 0.6071], ["Ga", 0.6626, 0.8289, 0.6053], ["Ga", 0.5091, 0.9993, 0.6035], ["Ga", 0.6715, 0.3366, 0.604], ["Ga", 0.8443, 0.6714, 0.605], ["Ga", 0.837, 0.1734, 0.6029], ["N", 0.1696, 0.6701, 0.5914], ["N", 0.3424, 0.0021, 0.5903], ["N", 0.1671, 0.1635, 0.5925], ["N", 0.3352, 0.5001, 0.5914], ["N", 0.4977, 0.8271, 0.5907], ["N", 0.5035, 0.3357, 0.5923], ["N", 0.6711, 0.6647, 0.5922], ["N", 0.8264, 0.0008, 0.5907], ["N", 0.6712, 0.1719, 0.5898], ["N", 0.8377, 0.503, 0.5905], ["N", 0.0081, 0.8401, 0.5919], ["N", 0.0062, 0.3367, 0.5908], ["Ga", 0.1681, 0.6678, 0.5494], ["Ga", 0.3342, 0.0001, 0.5489], ["Ga", 0.1667, 0.1661, 0.55], ["Ga", 0.3338, 0.5005, 0.5497], ["Ga", 0.4991, 0.8315, 0.5492], ["Ga", 0.5002, 0.334, 0.5496], ["Ga", 0.6669, 0.6659, 0.5498], ["Ga", 0.8321, 0.9996, 0.5488], ["Ga", 0.6669, 0.1672, 0.5483], ["Ga", 0.8338, 0.5006, 0.5487], ["Ga", 0.0017, 0.8346, 0.5496], ["Ga", 0.0016, 0.334, 0.5487], ["N", 0.0, 0.5, 0.5351], ["N", 0.1667, 0.8333, 0.5351], ["N", 0.0, 0.0, 0.5351], ["N", 0.1667, 0.3333, 0.5351], ["N", 0.3333, 0.6667, 0.5351], ["N", 0.3333, 0.1667, 0.5351], ["N", 0.5, 0.5, 0.5351], ["N", 0.6667, 0.8333, 0.5351], ["N", 0.5, 0.0, 0.5351], ["N", 0.6667, 0.3333, 0.5351], ["N", 0.8333, 0.6667, 0.5351], ["N", 0.8333, 0.1667, 0.5351], ["Ga", 0.0, 0.5, 0.4929], ["Ga", 0.1667, 0.8333, 0.4929], ["Ga", 0.0, 0.0, 0.4929], ["Ga", 0.1667, 0.3333, 0.4929], ["Ga", 0.3333, 0.6667, 0.4929], ["Ga", 0.3333, 0.1667, 0.4929], ["Ga", 0.5, 0.5, 0.4929], ["Ga", 0.6667, 0.8333, 0.4929], ["Ga", 0.5, 0.0, 0.4929], ["Ga", 0.6667, 0.3333, 0.4929], ["Ga", 0.8333, 0.6667, 0.4929], ["Ga", 0.8333, 0.1667, 0.4929], ["N", 0.1667, 0.6667, 0.4791], ["N", 0.3333, 1.0, 0.4791], ["N", 0.1667, 0.1667, 0.4791], ["N", 0.3333, 0.5, 0.4791], ["N", 0.5, 0.8333, 0.4791], ["N", 0.5, 0.3333, 0.4791], ["N", 0.6667, 0.6667, 0.4791], ["N", 0.8333, 1.0, 0.4791], ["N", 0.6667, 0.1667, 0.4791], ["N", 0.8333, 0.5, 0.4791], ["N", 0.0, 0.8333, 0.4791], ["N", 1.0, 0.3333, 0.4791], ["Ga", 0.1667, 0.6667, 0.4369], ["Ga", 0.3333, 1.0, 0.4369], ["Ga", 0.1667, 0.1667, 0.4369], ["Ga", 0.3333, 0.5, 0.4369], ["Ga", 0.5, 0.8333, 0.4369], ["Ga", 0.5, 0.3333, 0.4369], ["Ga", 0.6667, 0.6667, 0.4369], ["Ga", 0.8333, 1.0, 0.4369], ["Ga", 0.6667, 0.1667, 0.4369], ["Ga", 0.8333, 0.5, 0.4369], ["Ga", 0.0, 0.8333, 0.4369], ["Ga", 1.0, 0.3333, 0.4369], ["N", 0.0, 0.5, 0.4231], ["N", 0.1667, 0.8333, 0.4231], ["N", 0.0, 0.0, 0.4231], ["N", 0.1667, 0.3333, 0.4231], ["N", 0.3333, 0.6667, 0.4231], ["N", 0.3333, 0.1667, 0.4231], ["N", 0.5, 0.5, 0.4231], ["N", 0.6667, 0.8333, 0.4231], ["N", 0.5, 0.0, 0.4231], ["N", 0.6667, 0.3333, 0.4231], ["N", 0.8333, 0.6667, 0.4231], ["N", 0.8333, 0.1667, 0.4231], ["Ga", 0.0, 0.5, 0.3809], ["Ga", 0.1667, 0.8333, 0.3809], ["Ga", 0.0, 0.0, 0.3809], ["Ga", 0.1667, 0.3333, 0.3809], ["Ga", 0.3333, 0.6667, 0.3809], ["Ga", 0.3333, 0.1667, 0.3809], ["Ga", 0.5, 0.5, 0.3809], ["Ga", 0.6667, 0.8333, 0.3809], ["Ga", 0.5, 0.0, 0.3809], ["Ga", 0.6667, 0.3333, 0.3809], ["Ga", 0.8333, 0.6667, 0.3809], ["Ga", 0.8333, 0.1667, 0.3809], ["N", 0.1667, 0.6667, 0.3671], ["N", 0.3333, 1.0, 0.3671], ["N", 0.1667, 0.1667, 0.3671], ["N", 0.3333, 0.5, 0.3671], ["N", 0.5, 0.8333, 0.3671], ["N", 0.5, 0.3333, 0.3671], ["N", 0.6667, 0.6667, 0.3671], ["N", 0.8333, 1.0, 0.3671], ["N", 0.6667, 0.1667, 0.3671], ["N", 0.8333, 0.5, 0.3671], ["N", 0.0, 0.8333, 0.3671], ["N", 1.0, 0.3333, 0.3671], ["H", 0.3333, 1.0, 0.3452], ["H", 0.1667, 0.1667, 0.3452], ["H", 0.3333, 0.5, 0.3452], ["H", 0.5, 0.8333, 0.3452], ["H", 0.6667, 0.6667, 0.3452], ["H", 0.6667, 0.1667, 0.3452], ["H", 0.8333, 0.5, 0.3452], ["H", 0.0, 0.8333, 0.3452], ["H", 1.0, 0.3333, 0.3452], ["Ga", 0.0019, 0.5005, 0.0017], ["Ga", 0.1683, 0.8346, 0.0], ["Ga", 0.0015, 0.9976, 0.9981], ["Ga", 0.1668, 0.332, 0.0009], ["Ga", 0.334, 0.6669, 0.9986], ["Ga", 0.3293, 0.1657, 0.0005], ["Ga", 0.4992, 0.497, 0.998], ["Ga", 0.6677, 0.8309, 0.0033], ["Ga", 0.5019, 0.9995, 0.0044], ["Ga", 0.6698, 0.3332, 0.0005], ["Ga", 0.8376, 0.6647, 0.9976], ["Ga", 0.8327, 0.1634, 0.0002], ["N", 0.1703, 0.6686, 0.0139], ["N", 0.3356, 0.0017, 0.0143], ["N", 0.1627, 0.1636, 0.0146], ["N", 0.3354, 0.5011, 0.0132], ["N", 0.4995, 0.8298, 0.015], ["N", 0.5011, 0.3329, 0.0134], ["N", 0.6688, 0.6635, 0.0125], ["N", 0.8354, 0.9992, 0.0136], ["N", 0.67, 0.1669, 0.0146], ["N", 0.8341, 0.5002, 0.0143], ["N", 0.9998, 0.8319, 0.0134], ["N", 0.9966, 0.329, 0.014], ["Ga", 0.1678, 0.6675, 0.0558], ["Ga", 0.3327, 0.0004, 0.0564], ["Ga", 0.1657, 0.1658, 0.056], ["Ga", 0.3341, 0.5006, 0.0554], ["Ga", 0.499, 0.8315, 0.0568], ["Ga", 0.5001, 0.3336, 0.0555], ["Ga", 0.6672, 0.6649, 0.0554], ["Ga", 0.835, 0.0007, 0.056], ["Ga", 0.6681, 0.1678, 0.0566], ["Ga", 0.8335, 0.5007, 0.0559], ["Ga", 0.9995, 0.8331, 0.0553], ["Ga", 0.9996, 0.3326, 0.0561], ["N", 0.0, 0.5, 0.0698], ["N", 0.1667, 0.8333, 0.0698], ["N", 0.0, 0.0, 0.0698], ["N", 0.1667, 0.3333, 0.0698], ["N", 0.3333, 0.6667, 0.0698], ["N", 0.3333, 0.1667, 0.0698], ["N", 0.5, 0.5, 0.0698], ["N", 0.6667, 0.8333, 0.0698], ["N", 0.5, 0.0, 0.0698], ["N", 0.6667, 0.3333, 0.0698], ["N", 0.8333, 0.6667, 0.0698], ["N", 0.8333, 0.1667, 0.0698], ["Ga", 0.0, 0.5, 0.112], ["Ga", 0.1667, 0.8333, 0.112], ["Ga", 0.0, 0.0, 0.112], ["Ga", 0.1667, 0.3333, 0.112], ["Ga", 0.3333, 0.6667, 0.112], ["Ga", 0.3333, 0.1667, 0.112], ["Ga", 0.5, 0.5, 0.112], ["Ga", 0.6667, 0.8333, 0.112], ["Ga", 0.5, 0.0, 0.112], ["Ga", 0.6667, 0.3333, 0.112], ["Ga", 0.8333, 0.6667, 0.112], ["Ga", 0.8333, 0.1667, 0.112], ["N", 0.1667, 0.6667, 0.1258], ["N", 0.3333, 1.0, 0.1258], ["N", 0.1667, 0.1667, 0.1258], ["N", 0.3333, 0.5, 0.1258], ["N", 0.5, 0.8333, 0.1258], ["N", 0.5, 0.3333, 0.1258], ["N", 0.6667, 0.6667, 0.1258], ["N", 0.8333, 1.0, 0.1258], ["N", 0.6667, 0.1667, 0.1258], ["N", 0.8333, 0.5, 0.1258], ["N", 0.0, 0.8333, 0.1258], ["N", 1.0, 0.3333, 0.1258], ["Ga", 0.1667, 0.6667, 0.168], ["Ga", 0.3333, 1.0, 0.168], ["Ga", 0.1667, 0.1667, 0.168], ["Ga", 0.3333, 0.5, 0.168], ["Ga", 0.5, 0.8333, 0.168], ["Ga", 0.5, 0.3333, 0.168], ["Ga", 0.6667, 0.6667, 0.168], ["Ga", 0.8333, 1.0, 0.168], ["Ga", 0.6667, 0.1667, 0.168], ["Ga", 0.8333, 0.5, 0.168], ["Ga", 0.0, 0.8333, 0.168], ["Ga", 1.0, 0.3333, 0.168], ["N", 0.0, 0.5, 0.1818], ["N", 0.1667, 0.8333, 0.1818], ["N", 0.0, 0.0, 0.1818], ["N", 0.1667, 0.3333, 0.1818], ["N", 0.3333, 0.6667, 0.1818], ["N", 0.3333, 0.1667, 0.1818], ["N", 0.5, 0.5, 0.1818], ["N", 0.6667, 0.8333, 0.1818], ["N", 0.5, 0.0, 0.1818], ["N", 0.6667, 0.3333, 0.1818], ["N", 0.8333, 0.6667, 0.1818], ["N", 0.8333, 0.1667, 0.1818], ["Ga", 0.0, 0.5, 0.224], ["Ga", 0.1667, 0.8333, 0.224], ["Ga", 0.0, 0.0, 0.224], ["Ga", 0.1667, 0.3333, 0.224], ["Ga", 0.3333, 0.6667, 0.224], ["Ga", 0.3333, 0.1667, 0.224], ["Ga", 0.5, 0.5, 0.224], ["Ga", 0.6667, 0.8333, 0.224], ["Ga", 0.5, 0.0, 0.224], ["Ga", 0.6667, 0.3333, 0.224], ["Ga", 0.8333, 0.6667, 0.224], ["Ga", 0.8333, 0.1667, 0.224], ["N", 0.1667, 0.6667, 0.2378], ["N", 0.3333, 1.0, 0.2378], ["N", 0.1667, 0.1667, 0.2378], ["N", 0.3333, 0.5, 0.2378], ["N", 0.5, 0.8333, 0.2378], ["N", 0.5, 0.3333, 0.2378], ["N", 0.6667, 0.6667, 0.2378], ["N", 0.8333, 1.0, 0.2378], ["N", 0.6667, 0.1667, 0.2378], ["N", 0.8333, 0.5, 0.2378], ["N", 0.0, 0.8333, 0.2378], ["N", 1.0, 0.3333, 0.2378], ["H", 0.3333, 1.0, 0.2598], ["H", 0.1667, 0.1667, 0.2598], ["H", 0.3333, 0.5, 0.2598], ["H", 0.5, 0.8333, 0.2598], ["H", 0.6667, 0.6667, 0.2598], ["H", 0.6667, 0.1667, 0.2598], ["H", 0.8333, 0.5, 0.2598], ["H", 0.0, 0.8333, 0.2598], ["H", 1.0, 0.3333, 0.2598], ["Y", 0.0984, 0.2071, 0.8016], ["Y", 0.974, 0.941, 0.7236], ["P", 0.7059, 0.595, 0.8843], ["O", 0.8319, 0.0227, 0.8747], ["O", 0.1473, 0.7589, 0.9066], ["P", 0.3167, 0.7586, 0.728], ["Y", 0.662, 0.1496, 0.8057], ["O", 0.789, 0.1125, 0.9574], ["P", 0.8463, 0.3537, 0.6558], ["O", 0.1131, 0.3124, 0.9014], ["O", 0.7522, 0.8263, 0.7044], ["O", 0.43, 0.0883, 0.9144], ["O", 0.8538, 0.8584, 0.7648], ["O", 0.1987, 0.956, 0.8418], ["Y", 0.3531, 0.0707, 0.7642], ["O", 0.8572, 0.6599, 0.958], ["O", 0.3841, 0.2698, 0.7452], ["O", 0.0619, 0.1698, 0.7511], ["O", 0.9679, 0.6947, 0.7326], ["O", 0.7611, 0.5679, 0.7021], ["O", 0.6015, 0.9332, 0.9188], ["Y", 0.9407, 0.2548, 0.8685], ["O", 0.9538, 0.7415, 0.7979], ["O", 0.5424, 0.3772, 0.8012], ["O", 0.1045, 0.933, 0.6914], ["O", 0.2885, 0.2754, 0.6965], ["O", 0.1085, 0.0109, 0.8977], ["O", 0.991, 0.9797, 0.8088], ["O", 0.5067, 0.772, 0.8335], ["O", 0.9784, 0.4875, 0.6443], ["O", 0.0691, 0.4884, 0.7897], ["Y", 0.1528, 0.1247, 0.6632], ["Y", 0.6899, 0.6565, 0.6667], ["O", 0.1763, 0.3223, 0.6455], ["Y", 0.6058, 0.7017, 0.7376], ["O", 0.6963, 0.9673, 0.8067], ["Y", 0.0132, 0.8322, 0.9312], ["Y", 0.0526, 0.726, 0.6734], ["O", 0.0889, 0.1902, 0.8478], ["Y", 0.1381, 0.622, 0.8718], ["O", 0.8082, 0.3944, 0.7991], ["Y", 0.3378, 0.8739, 0.9314], ["O", 0.7111, 0.3454, 0.6444], ["O", 0.2152, 0.8496, 0.6454], ["O", 0.3484, 0.91, 0.7293], ["P", 0.3969, 0.3228, 0.813], ["O", 0.9502, 0.0108, 0.644], ["P", 0.653, 0.9804, 0.9502], ["O", 0.343, 0.6783, 0.9581], ["O", 0.3237, 0.6075, 0.9019], ["O", 0.5289, 0.9878, 0.964], ["P", 0.3052, 0.9105, 0.8341], ["O", 0.393, 0.9368, 0.8621], ["O", 0.2603, 0.6834, 0.7578], ["P", 0.975, 0.8762, 0.7845], ["P", 0.6217, 0.8084, 0.81], ["P", 0.9456, 0.4117, 0.8111], ["O", 0.8181, 0.4465, 0.7418], ["Y", 0.3064, 0.6194, 0.8059], ["O", 0.3079, 0.6369, 0.6461], ["Y", 0.1482, 0.483, 0.9335], ["O", 0.5043, 0.5018, 0.9579], ["O", 0.3156, 0.1822, 0.962], ["O", 0.3986, 0.3092, 0.8461], ["O", 0.1548, 0.3342, 0.962], ["O", 0.2929, 0.1789, 0.8001], ["P", 0.0161, 0.2373, 0.7275], ["Y", 0.7448, 0.5665, 0.8075], ["Y", 0.5072, 0.6605, 0.9317], ["O", 0.6598, 0.8134, 0.6448], ["O", 0.8491, 0.2205, 0.6445], ["Y", 0.6155, 0.9581, 0.8686], ["O", 0.5742, 0.1476, 0.764], ["Y", 0.0433, 0.5133, 0.7402], ["O", 0.4885, 0.4904, 0.713], ["O", 0.6812, 0.4761, 0.9056], ["O", 0.1904, 0.6731, 0.7069], ["Y", 0.9743, 0.961, 0.8591], ["O", 0.2198, 0.511, 0.8453], ["O", 0.3474, 0.2896, 0.9043], ["O", 0.6978, 0.159, 0.8529], ["O", 0.0069, 0.499, 0.9627], ["O", 0.9666, 0.1311, 0.7022], ["O", 0.438, 0.7369, 0.7189], ["O", 0.6137, 0.0551, 0.6959], ["O", 0.7237, 0.5544, 0.854], ["Y", 0.4207, 0.0268, 0.6703], ["O", 0.1857, 0.8597, 0.9611], ["Y", 0.1491, 0.1783, 0.9328], ["O", 0.7173, 0.7538, 0.8193], ["Y", 0.8472, 0.4793, 0.9345], ["O", 0.8407, 0.7342, 0.8927], ["O", 0.3428, 0.1431, 0.6447], ["Y", 0.6833, 0.2284, 0.7228], ["O", 0.4055, 0.9961, 0.8092], ["O", 0.0011, 0.9909, 0.9584], ["O", 0.1078, 0.9462, 0.7653], ["O", 0.4949, 0.5052, 0.6472], ["O", 0.8561, 0.3613, 0.6883], ["P", 0.4219, 0.3256, 0.7144], ["Y", 0.743, 0.0036, 0.6687], ["O", 0.5535, 0.0071, 0.6415], ["Y", 0.3136, 0.4913, 0.6727], ["O", 0.5361, 0.729, 0.7827], ["Y", 0.3095, 0.4236, 0.8743], ["O", 0.6573, 0.8488, 0.9618], ["O", 0.2289, 0.7534, 0.8274], ["O", 0.9228, 0.2608, 0.8138], ["O", 0.3298, 0.4143, 0.8049], ["O", 0.1303, 0.3868, 0.7191], ["O", 0.5751, 0.6129, 0.8877], ["O", 0.5123, 0.2652, 0.7022], ["O", 0.679, 0.328, 0.9609], ["O", 0.9774, 0.4534, 0.9002], ["P", 0.8131, 0.5777, 0.7326], ["O", 0.8989, 0.2586, 0.7406], ["Y", 0.4958, 0.2984, 0.9363], ["Y", 0.3247, 0.1117, 0.8787], ["O", 0.7178, 0.5914, 0.7552], ["O", 0.8726, 0.6826, 0.6449], ["O", 0.9662, 0.476, 0.8408]]}, "structure_after_r2scan": {"lattice_angstrom": [[9.567, 5.524, 0.0], [-9.567, 5.524, 0.0], [0.0, 0.0, 46.382]], "sites_fractional": [["Ga", 0.0026, 0.5026, 0.6034], ["Ga", 0.1753, 0.8389, 0.6059], ["Ga", 0.9864, 0.9973, 0.6052], ["Ga", 0.1681, 0.3329, 0.6056], ["Ga", 0.3313, 0.6648, 0.6076], ["Ga", 0.3355, 0.1636, 0.6053], ["Ga", 0.4957, 0.4988, 0.6071], ["Ga", 0.6609, 0.8293, 0.605], ["Ga", 0.5063, 0.9987, 0.6033], ["Ga", 0.6691, 0.3356, 0.604], ["Ga", 0.8411, 0.6702, 0.6051], ["Ga", 0.8351, 0.1727, 0.603], ["N", 0.167, 0.6685, 0.5916], ["N", 0.3394, 0.001, 0.5905], ["N", 0.1646, 0.1626, 0.5922], ["N", 0.333, 0.4991, 0.5914], ["N", 0.4958, 0.8271, 0.5907], ["N", 0.501, 0.3345, 0.5925], ["N", 0.6687, 0.6643, 0.5924], ["N", 0.8241, 0.0008, 0.5904], ["N", 0.6695, 0.1713, 0.59], ["N", 0.8354, 0.502, 0.5906], ["N", 0.0053, 0.8387, 0.5919], ["N", 0.0035, 0.336, 0.591], ["Ga", 0.1678, 0.6676, 0.5494], ["Ga", 0.3339, 1.0, 0.5489], ["Ga", 0.1664, 0.1661, 0.5498], ["Ga", 0.3336, 0.5004, 0.5496], ["Ga", 0.4989, 0.8316, 0.5491], ["Ga", 0.4999, 0.3339, 0.5496], ["Ga", 0.6666, 0.6659, 0.5498], ["Ga", 0.8318, 0.9997, 0.5486], ["Ga", 0.6668, 0.1671, 0.5484], ["Ga", 0.8336, 0.5007, 0.5487], ["Ga", 0.0013, 0.8344, 0.5495], ["Ga", 0.0012, 0.3339, 0.5487], ["N", 0.0, 0.5, 0.5351], ["N", 0.1667, 0.8333, 0.5351], ["N", 0.0, 0.0, 0.5351], ["N", 0.1667, 0.3333, 0.5351], ["N", 0.3333, 0.6667, 0.5351], ["N", 0.3333, 0.1667, 0.5351], ["N", 0.5, 0.5, 0.5351], ["N", 0.6667, 0.8333, 0.5351], ["N", 0.5, 0.0, 0.5351], ["N", 0.6667, 0.3333, 0.5351], ["N", 0.8333, 0.6667, 0.5351], ["N", 0.8333, 0.1667, 0.5351], ["Ga", 0.0, 0.5, 0.4929], ["Ga", 0.1667, 0.8333, 0.4929], ["Ga", 0.0, 0.0, 0.4929], ["Ga", 0.1667, 0.3333, 0.4929], ["Ga", 0.3333, 0.6667, 0.4929], ["Ga", 0.3333, 0.1667, 0.4929], ["Ga", 0.5, 0.5, 0.4929], ["Ga", 0.6667, 0.8333, 0.4929], ["Ga", 0.5, 0.0, 0.4929], ["Ga", 0.6667, 0.3333, 0.4929], ["Ga", 0.8333, 0.6667, 0.4929], ["Ga", 0.8333, 0.1667, 0.4929], ["N", 0.1667, 0.6667, 0.4791], ["N", 0.3333, 1.0, 0.4791], ["N", 0.1667, 0.1667, 0.4791], ["N", 0.3333, 0.5, 0.4791], ["N", 0.5, 0.8333, 0.4791], ["N", 0.5, 0.3333, 0.4791], ["N", 0.6667, 0.6667, 0.4791], ["N", 0.8333, 1.0, 0.4791], ["N", 0.6667, 0.1667, 0.4791], ["N", 0.8333, 0.5, 0.4791], ["N", 0.0, 0.8333, 0.4791], ["N", 1.0, 0.3333, 0.4791], ["Ga", 0.1667, 0.6667, 0.4369], ["Ga", 0.3333, 1.0, 0.4369], ["Ga", 0.1667, 0.1667, 0.4369], ["Ga", 0.3333, 0.5, 0.4369], ["Ga", 0.5, 0.8333, 0.4369], ["Ga", 0.5, 0.3333, 0.4369], ["Ga", 0.6667, 0.6667, 0.4369], ["Ga", 0.8333, 1.0, 0.4369], ["Ga", 0.6667, 0.1667, 0.4369], ["Ga", 0.8333, 0.5, 0.4369], ["Ga", 0.0, 0.8333, 0.4369], ["Ga", 1.0, 0.3333, 0.4369], ["N", 0.0, 0.5, 0.4231], ["N", 0.1667, 0.8333, 0.4231], ["N", 0.0, 0.0, 0.4231], ["N", 0.1667, 0.3333, 0.4231], ["N", 0.3333, 0.6667, 0.4231], ["N", 0.3333, 0.1667, 0.4231], ["N", 0.5, 0.5, 0.4231], ["N", 0.6667, 0.8333, 0.4231], ["N", 0.5, 0.0, 0.4231], ["N", 0.6667, 0.3333, 0.4231], ["N", 0.8333, 0.6667, 0.4231], ["N", 0.8333, 0.1667, 0.4231], ["Ga", 0.0, 0.5, 0.3809], ["Ga", 0.1667, 0.8333, 0.3809], ["Ga", 0.0, 0.0, 0.3809], ["Ga", 0.1667, 0.3333, 0.3809], ["Ga", 0.3333, 0.6667, 0.3809], ["Ga", 0.3333, 0.1667, 0.3809], ["Ga", 0.5, 0.5, 0.3809], ["Ga", 0.6667, 0.8333, 0.3809], ["Ga", 0.5, 0.0, 0.3809], ["Ga", 0.6667, 0.3333, 0.3809], ["Ga", 0.8333, 0.6667, 0.3809], ["Ga", 0.8333, 0.1667, 0.3809], ["N", 0.1667, 0.6667, 0.3671], ["N", 0.3333, 1.0, 0.3671], ["N", 0.1667, 0.1667, 0.3671], ["N", 0.3333, 0.5, 0.3671], ["N", 0.5, 0.8333, 0.3671], ["N", 0.5, 0.3333, 0.3671], ["N", 0.6667, 0.6667, 0.3671], ["N", 0.8333, 1.0, 0.3671], ["N", 0.6667, 0.1667, 0.3671], ["N", 0.8333, 0.5, 0.3671], ["N", 0.0, 0.8333, 0.3671], ["N", 1.0, 0.3333, 0.3671], ["H", 0.3333, 1.0, 0.3452], ["H", 0.1667, 0.1667, 0.3452], ["H", 0.3333, 0.5, 0.3452], ["H", 0.5, 0.8333, 0.3452], ["H", 0.6667, 0.6667, 0.3452], ["H", 0.6667, 0.1667, 0.3452], ["H", 0.8333, 0.5, 0.3452], ["H", 0.0, 0.8333, 0.3452], ["H", 1.0, 0.3333, 0.3452], ["Ga", 0.9991, 0.4994, 0.0004], ["Ga", 0.1679, 0.8347, 0.9999], ["Ga", 0.9993, 0.9975, 0.9983], ["Ga", 0.1652, 0.3344, 0.9996], ["Ga", 0.3323, 0.6666, 0.9975], ["Ga", 0.326, 0.166, 0.0004], ["Ga", 0.4971, 0.4961, 0.9987], ["Ga", 0.6653, 0.8307, 0.0031], ["Ga", 0.4993, 0.9991, 0.0042], ["Ga", 0.6659, 0.3321, 0.0002], ["Ga", 0.8352, 0.6651, 0.9978], ["Ga", 0.8299, 0.1626, 0.9998], ["N", 0.168, 0.6671, 0.0133], ["N", 0.3338, 0.0023, 0.0142], ["N", 0.1601, 0.1656, 0.0142], ["N", 0.3334, 0.5016, 0.013], ["N", 0.4972, 0.8295, 0.0148], ["N", 0.4983, 0.3315, 0.0136], ["N", 0.6673, 0.6641, 0.0127], ["N", 0.8331, 0.999, 0.0135], ["N", 0.668, 0.1665, 0.0143], ["N", 0.8319, 0.4994, 0.0138], ["N", 0.9993, 0.832, 0.0133], ["N", 0.9945, 0.3291, 0.0134], ["Ga", 0.1675, 0.667, 0.0555], ["Ga", 0.3325, 0.0005, 0.0563], ["Ga", 0.1653, 0.1666, 0.0558], ["Ga", 0.3335, 0.5006, 0.0552], ["Ga", 0.4985, 0.8314, 0.0566], ["Ga", 0.4997, 0.3333, 0.0556], ["Ga", 0.6671, 0.6652, 0.0555], ["Ga", 0.8347, 0.0008, 0.0559], ["Ga", 0.6679, 0.1678, 0.0564], ["Ga", 0.8333, 0.5006, 0.0557], ["Ga", 0.9996, 0.8331, 0.0554], ["Ga", 0.9994, 0.3327, 0.0557], ["N", 0.0, 0.5, 0.0698], ["N", 0.1667, 0.8333, 0.0698], ["N", 0.0, 0.0, 0.0698], ["N", 0.1667, 0.3333, 0.0698], ["N", 0.3333, 0.6667, 0.0698], ["N", 0.3333, 0.1667, 0.0698], ["N", 0.5, 0.5, 0.0698], ["N", 0.6667, 0.8333, 0.0698], ["N", 0.5, 0.0, 0.0698], ["N", 0.6667, 0.3333, 0.0698], ["N", 0.8333, 0.6667, 0.0698], ["N", 0.8333, 0.1667, 0.0698], ["Ga", 0.0, 0.5, 0.112], ["Ga", 0.1667, 0.8333, 0.112], ["Ga", 0.0, 0.0, 0.112], ["Ga", 0.1667, 0.3333, 0.112], ["Ga", 0.3333, 0.6667, 0.112], ["Ga", 0.3333, 0.1667, 0.112], ["Ga", 0.5, 0.5, 0.112], ["Ga", 0.6667, 0.8333, 0.112], ["Ga", 0.5, 0.0, 0.112], ["Ga", 0.6667, 0.3333, 0.112], ["Ga", 0.8333, 0.6667, 0.112], ["Ga", 0.8333, 0.1667, 0.112], ["N", 0.1667, 0.6667, 0.1258], ["N", 0.3333, 1.0, 0.1258], ["N", 0.1667, 0.1667, 0.1258], ["N", 0.3333, 0.5, 0.1258], ["N", 0.5, 0.8333, 0.1258], ["N", 0.5, 0.3333, 0.1258], ["N", 0.6667, 0.6667, 0.1258], ["N", 0.8333, 1.0, 0.1258], ["N", 0.6667, 0.1667, 0.1258], ["N", 0.8333, 0.5, 0.1258], ["N", 0.0, 0.8333, 0.1258], ["N", 1.0, 0.3333, 0.1258], ["Ga", 0.1667, 0.6667, 0.168], ["Ga", 0.3333, 1.0, 0.168], ["Ga", 0.1667, 0.1667, 0.168], ["Ga", 0.3333, 0.5, 0.168], ["Ga", 0.5, 0.8333, 0.168], ["Ga", 0.5, 0.3333, 0.168], ["Ga", 0.6667, 0.6667, 0.168], ["Ga", 0.8333, 1.0, 0.168], ["Ga", 0.6667, 0.1667, 0.168], ["Ga", 0.8333, 0.5, 0.168], ["Ga", 0.0, 0.8333, 0.168], ["Ga", 1.0, 0.3333, 0.168], ["N", 0.0, 0.5, 0.1818], ["N", 0.1667, 0.8333, 0.1818], ["N", 0.0, 0.0, 0.1818], ["N", 0.1667, 0.3333, 0.1818], ["N", 0.3333, 0.6667, 0.1818], ["N", 0.3333, 0.1667, 0.1818], ["N", 0.5, 0.5, 0.1818], ["N", 0.6667, 0.8333, 0.1818], ["N", 0.5, 0.0, 0.1818], ["N", 0.6667, 0.3333, 0.1818], ["N", 0.8333, 0.6667, 0.1818], ["N", 0.8333, 0.1667, 0.1818], ["Ga", 0.0, 0.5, 0.224], ["Ga", 0.1667, 0.8333, 0.224], ["Ga", 0.0, 0.0, 0.224], ["Ga", 0.1667, 0.3333, 0.224], ["Ga", 0.3333, 0.6667, 0.224], ["Ga", 0.3333, 0.1667, 0.224], ["Ga", 0.5, 0.5, 0.224], ["Ga", 0.6667, 0.8333, 0.224], ["Ga", 0.5, 0.0, 0.224], ["Ga", 0.6667, 0.3333, 0.224], ["Ga", 0.8333, 0.6667, 0.224], ["Ga", 0.8333, 0.1667, 0.224], ["N", 0.1667, 0.6667, 0.2378], ["N", 0.3333, 1.0, 0.2378], ["N", 0.1667, 0.1667, 0.2378], ["N", 0.3333, 0.5, 0.2378], ["N", 0.5, 0.8333, 0.2378], ["N", 0.5, 0.3333, 0.2378], ["N", 0.6667, 0.6667, 0.2378], ["N", 0.8333, 1.0, 0.2378], ["N", 0.6667, 0.1667, 0.2378], ["N", 0.8333, 0.5, 0.2378], ["N", 0.0, 0.8333, 0.2378], ["N", 1.0, 0.3333, 0.2378], ["H", 0.3333, 1.0, 0.2598], ["H", 0.1667, 0.1667, 0.2598], ["H", 0.3333, 0.5, 0.2598], ["H", 0.5, 0.8333, 0.2598], ["H", 0.6667, 0.6667, 0.2598], ["H", 0.6667, 0.1667, 0.2598], ["H", 0.8333, 0.5, 0.2598], ["H", 0.0, 0.8333, 0.2598], ["H", 1.0, 0.3333, 0.2598], ["Y", 0.0663, 0.1913, 0.802], ["Y", 0.9508, 0.9239, 0.724], ["P", 0.7146, 0.6049, 0.8845], ["O", 0.8197, 0.0108, 0.8758], ["O", 0.1375, 0.7184, 0.9094], ["P", 0.2904, 0.7445, 0.7288], ["Y", 0.6234, 0.111, 0.807], ["O", 0.7804, 0.1079, 0.9568], ["P", 0.8404, 0.3527, 0.6564], ["O", 0.0852, 0.3028, 0.9019], ["O", 0.7305, 0.8124, 0.7055], ["O", 0.4168, 0.0844, 0.9145], ["O", 0.8238, 0.8497, 0.7658], ["O", 0.1772, 0.9422, 0.845], ["Y", 0.3224, 0.0536, 0.7649], ["O", 0.8523, 0.6623, 0.958], ["O", 0.3455, 0.247, 0.7459], ["O", 0.0318, 0.1504, 0.752], ["O", 0.9408, 0.6891, 0.7291], ["O", 0.7269, 0.5458, 0.7013], ["O", 0.5905, 0.9283, 0.9186], ["Y", 0.9126, 0.2413, 0.8695], ["O", 0.9209, 0.728, 0.799], ["O", 0.5061, 0.3833, 0.7988], ["O", 0.0903, 0.9304, 0.6919], ["O", 0.2727, 0.2711, 0.6961], ["O", 0.1029, 0.0052, 0.8991], ["O", 0.9572, 0.9644, 0.8106], ["O", 0.4516, 0.7036, 0.836], ["O", 0.973, 0.4857, 0.6448], ["O", 0.0256, 0.4577, 0.7863], ["Y", 0.14, 0.1196, 0.6635], ["Y", 0.6817, 0.658, 0.6666], ["O", 0.1687, 0.3202, 0.6451], ["Y", 0.5832, 0.6911, 0.7396], ["O", 0.6392, 0.9189, 0.8153], ["Y", 0.0174, 0.8308, 0.9329], ["Y", 0.0412, 0.7254, 0.6736], ["O", 0.073, 0.1827, 0.8486], ["Y", 0.0546, 0.6079, 0.8685], ["O", 0.7568, 0.3417, 0.7939], ["Y", 0.3367, 0.8681, 0.9302], ["O", 0.7063, 0.3451, 0.6446], ["O", 0.2048, 0.8468, 0.6456], ["O", 0.3174, 0.894, 0.7303], ["P", 0.3665, 0.3151, 0.8136], ["O", 0.9431, 0.0083, 0.6431], ["P", 0.6442, 0.9747, 0.9499], ["O", 0.3404, 0.6784, 0.9569], ["O", 0.3347, 0.575, 0.9023], ["O", 0.5208, 0.984, 0.9638], ["P", 0.2829, 0.8969, 0.8361], ["O", 0.3758, 0.9186, 0.8626], ["O", 0.2241, 0.6631, 0.7575], ["P", 0.9415, 0.8625, 0.7858], ["P", 0.5656, 0.7574, 0.8121], ["P", 0.9004, 0.3882, 0.8074], ["O", 0.7993, 0.44, 0.7412], ["Y", 0.2528, 0.5929, 0.8068], ["O", 0.3092, 0.6391, 0.6459], ["Y", 0.1431, 0.4924, 0.9304], ["O", 0.5, 0.4939, 0.959], ["O", 0.3042, 0.1801, 0.962], ["O", 0.3814, 0.3005, 0.8462], ["O", 0.1535, 0.3459, 0.9607], ["O", 0.2639, 0.1709, 0.8007], ["P", 0.9902, 0.2184, 0.7278], ["Y", 0.7241, 0.5381, 0.8084], ["Y", 0.5068, 0.6489, 0.9313], ["O", 0.6541, 0.8164, 0.6445], ["O", 0.842, 0.2187, 0.645], ["Y", 0.6017, 0.9262, 0.868], ["O", 0.5405, 0.1188, 0.7648], ["Y", 0.0166, 0.4935, 0.7362], ["O", 0.4631, 0.478, 0.717], ["O", 0.6627, 0.4875, 0.9075], ["O", 0.1714, 0.6609, 0.7059], ["Y", 0.969, 0.9583, 0.8611], ["O", 0.1416, 0.4861, 0.8482], ["O", 0.3308, 0.2876, 0.9036], ["O", 0.6698, 0.1311, 0.8537], ["O", 0.9967, 0.4957, 0.9613], ["O", 0.9448, 0.1148, 0.7021], ["O", 0.4161, 0.7289, 0.7207], ["O", 0.5967, 0.0509, 0.6965], ["O", 0.6965, 0.5407, 0.8548], ["Y", 0.4063, 0.0213, 0.67], ["O", 0.189, 0.8598, 0.9609], ["Y", 0.1365, 0.1789, 0.9333], ["O", 0.667, 0.7057, 0.8156], ["Y", 0.8328, 0.4767, 0.9345], ["O", 0.8766, 0.7093, 0.8888], ["O", 0.3315, 0.1396, 0.6447], ["Y", 0.6579, 0.2161, 0.7251], ["O", 0.3771, 0.9858, 0.8108], ["O", 0.9968, 0.988, 0.9587], ["O", 0.0762, 0.9312, 0.7671], ["O", 0.4885, 0.5047, 0.6472], ["O", 0.8484, 0.36, 0.6891], ["P", 0.3968, 0.3143, 0.7164], ["Y", 0.7275, 0.0026, 0.6691], ["O", 0.5434, 0.0068, 0.6417], ["Y", 0.3046, 0.4872, 0.6722], ["O", 0.4839, 0.7075, 0.7832], ["Y", 0.2644, 0.4014, 0.8716], ["O", 0.6504, 0.845, 0.9617], ["O", 0.2, 0.7427, 0.8273], ["O", 0.8961, 0.2512, 0.817], ["O", 0.2855, 0.3988, 0.8098], ["O", 0.1067, 0.3667, 0.7198], ["O", 0.6357, 0.6852, 0.8892], ["O", 0.4904, 0.2559, 0.705], ["O", 0.6664, 0.3255, 0.9605], ["O", 0.9323, 0.4317, 0.8966], ["P", 0.7877, 0.5669, 0.7312], ["O", 0.8708, 0.2387, 0.7398], ["Y", 0.4817, 0.296, 0.9362], ["Y", 0.3167, 0.1121, 0.8792], ["O", 0.6992, 0.5825, 0.7549], ["O", 0.8644, 0.6814, 0.6451], ["O", 0.9073, 0.4879, 0.8309]]}, "definitions": "The barrier for holes is the channel's valence edge less the insulator's, and that for electrons is the insulator's conduction edge less the channel's. By our own rule, the glass's valence edge passes over one filled level for every 20 anions, which in oxides usually puts it 0.2 to 0.7 eV under the highest, and with nitrogen can put it further. Its conduction edge passes over up to as many empty levels that are spread over fewer than ten atoms.", "run_times": ["r²SCAN and HSE06 on the channel's crystal (4 atoms): 11 s on 16 vCPUs (Intel Xeon).", "melt, quench and vibrations of the glass with PET-MAD, 6 runs (101 atoms): 1,452 to 2,289 s each on 4 vCPUs (AMD EPYC).", "r²SCAN relaxation of the glass in the DFT code, 6 runs (101 atoms): 129 to 437 s each on 16 vCPUs (AMD EPYC).", "levels of the glass in the DFT code, once with HSE06 and twice with dielectric-dependent PBE0, 6 runs (101 atoms): 184 to 382 s each on 16 vCPUs (AMD EPYC).", "melt and quench of the insulator on the channel with PET-MAD, 10 runs (289 atoms): 930 to 1,934 s each on 16 vCPUs (AMD EPYC, Intel Xeon).", "r²SCAN relaxation of the stack in the DFT code, 10 runs (379 atoms): 433 to 1,016 s each on 16 vCPUs (AMD EPYC, Intel Xeon)."]}